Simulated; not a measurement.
{"material": "amorphous Hf₄₂Si₃₁Zr₂₇ oxide", "family": "amorphous high-κ oxides", "design": {"base": "Hf", "second": "Zr", "second_percent": 27, "third": "Si", "third_percent": 31, "fourth": null, "fourth_percent": 0, "nitrogen": 0}, "nominal_atomic_percent": {"Hf": 14.0, "O": 66.67, "Si": 10.33, "Zr": 9.0}, "method": "One cell of this glass, which learned potentials quenched from the melt and DFT then relaxed. One cell's values scatter about the glass's. Springs kept the hot anions from pairing. So fast a quench leaves more disorder than a real glass has, and the composition may really crystallise or unmix. VASP then calculated the cells in r²SCAN+rVV10 at one k-point, without spin. A cell counts as relaxed if no force is over 0.15 eV/Å. A learned potential proposes how the ions follow a strain or a field, and directions in which it slides are pinned. That can leave one cell's modulus a fifth too high. The moduli are Voigt's averages, an upper bound. Neighbours are counted within 1.32 times the cation's usual distance to its three nearest anions, and their means are over the cations. The mean bond length averages each kind of bond's median. The formation energy is from the elements' crystals and molecules, whose runs had their own cutoff and k-meshes, with no correction. The electrons' responses are plain r²SCAN's. The spectrum is of independent electrons on a finer mesh, with the empty bands raised by HSE06's shift. Tauc's line is fitted where α is 30,000 to 200,000 per cm, and no gap is given where it ends well below the cells' lowest transitions. The index is at 633 nm, from ε∞ in a finite field, with that spectrum's dispersion.", "check_against_measurements": {"summary": "Against measurements on dense films and bulk glasses of oxides and oxynitrides, this method's mean error, and its root-mean-square error in a change, were: density 1% low and 5% (45 cases); Young's modulus 18% low and 21% (29 cases); index 1% high and 3% (34 cases); dielectric constant κ 3% low and 37% (76 cases); Tauc gap 13% low and 23% (31 cases, and 1 with no value). Over amorphous materials of all sorts, they were 1% high and 2% for 50 bond lengths, and 1% high and 13% for 53 coordination numbers. No formation energy or thermal conductivity was compared.", "properties": {"density": {"bar": "met", "least_change_taken_as_resolved": "12%"}, "Young's modulus": {"bar": "missed, with an error in a change of 21% (23% among films), against a bar of 11% and 64% for predicting no change", "least_change_taken_as_resolved": "26%"}, "refractive index": {"bar": "missed, with an error in a change of 4.1% among films, against a bar of 3.5% and 19% for predicting no change", "least_change_taken_as_resolved": "7%"}, "dielectric constant κ": {"bar": "missed, with an error in a change of 37% (45% among films), against a bar of 15% and 90% for predicting no change", "least_change_taken_as_resolved": "57%"}, "Tauc gap": {"bar": "missed, with an error in a change of 23%, against a bar of 9% and 39% for predicting no change", "least_change_taken_as_resolved": "26%"}, "mean bond length": {"bar": "missed, with an error in a change of 2.7% among films, against a bar of 2% and 22% for predicting no change", "least_change_taken_as_resolved": "4%"}, "mean coordination number": {"bar": "missed, with an error in a change of 13% (15% among films), against a bar of 10% and 69% for predicting no change", "least_change_taken_as_resolved": "17%"}}}, "atoms_in_the_cell": {"Hf": 14, "O": 66, "Si": 10, "Zr": 9}, "density_g_per_cm3": 6.162, "youngs_modulus_gpa": 90.995, "mean_coordination": 5.606, "mean_bond_length_angstrom": 2.005, "formation_energy_ev_per_atom": -3.447, "bulk_modulus_gpa": 74.85, "shear_modulus_gpa": 35.069, "failures": [], "structure_from_the_learned_potential": {"cubic_cell_side_angstrom": 10.802, "positions_angstrom": {"Hf": [[3.781, 5.362, 5.683], [9.249, 2.308, 2.451], [6.591, 4.605, 2.823], [8.434, 4.395, 7.518], [1.507, 0.444, 6.296], [1.129, 7.312, 5.24], [4.055, 1.721, 4.825], [2.767, 8.104, 0.036], [3.922, 9.001, 5.835], [9.676, 10.222, 4.166], [6.611, 9.99, 4.203], [3.486, 5.073, 10.051], [6.97, 2.734, 10.726], [1.94, 1.132, 2.391]], "O": [[1.959, 3.659, 9.93], [9.445, 6.39, 1.646], [2.501, 6.241, 0.745], [1.125, 8.539, 1.093], [6.38, 5.398, 8.267], [1.831, 0.51, 8.345], [8.113, 10.75, 5.481], [9.849, 1.591, 4.29], [6.788, 3.39, 6.445], [8.488, 1.539, 0.644], [10.387, 10.452, 6.197], [10.462, 3.778, 3.048], [10.651, 8.414, 4.113], [1.961, 9.296, 5.456], [3.937, 9.766, 0.412], [10.409, 4.433, 0.06], [1.855, 5.988, 8.865], [7.604, 5.853, 3.844], [9.131, 3.796, 5.687], [8.871, 1.693, 7.135], [4.176, 3.336, 5.866], [5.077, 9.84, 8.497], [5.936, 1.128, 4.618], [10.587, 5.905, 4.62], [0.868, 10.789, 10.762], [4.819, 4.916, 3.8], [4.501, 1.757, 8.315], [6.178, 0.827, 10.524], [5.772, 2.848, 1.683], [2.203, 8.562, 8.968], [5.901, 10.096, 2.181], [8.191, 0.232, 2.852], [5.373, 6.595, 6.086], [2.987, 7.278, 6.73], [3.528, 2.446, 2.978], [8.085, 6.2, 6.627], [7.694, 2.986, 3.492], [3.998, 7.972, 1.908], [5.831, 5.938, 1.418], [4.723, 9.078, 4.044], [7.481, 3.175, 8.926], [1.02, 2.461, 6.545], [1.74, 4.939, 5.972], [0.717, 2.364, 1.266], [3.692, 4.649, 7.907], [6.64, 7.835, 8.163], [9.395, 9.515, 0.782], [10.365, 4.547, 7.953], [1.882, 1.343, 4.413], [6.882, 8.652, 0.074], [5.157, 3.802, 10.044], [8.114, 4.09, 1.215], [2.82, 6.525, 4.17], [0.496, 7.468, 7.109], [8.148, 8.702, 3.856], [3.214, 10.51, 2.706], [3.587, 4.258, 1.252], [0.084, 2.172, 9.504], [3.464, 1.624, 0.632], [4.422, 6.892, 9.953], [3.612, 0.218, 6.119], [0.225, 10.692, 2.466], [10.063, 10.661, 8.653], [8.236, 5.87, 10.145], [5.993, 9.369, 6.168], [7.806, 10.167, 7.956]], "Si": [[1.833, 7.341, 7.992], [9.132, 0.117, 7.302], [6.606, 6.538, 7.131], [4.354, 9.545, 2.115], [0.594, 3.178, 10.687], [0.511, 0.603, 9.297], [6.425, 9.411, 7.74], [0.137, 9.783, 1.046], [4.177, 2.788, 1.507], [9.117, 5.27, 0.547]], "Zr": [[4.354, 0.452, 9.747], [5.381, 3.452, 7.933], [6.438, 6.882, 10.338], [7.883, 2.068, 5.359], [3.79, 6.055, 2.368], [9.199, 6.907, 3.533], [1.392, 3.999, 7.85], [0.102, 3.794, 4.932], [7.589, 10.398, 0.897]]}}, "structure_relaxed_by_dft": {"cubic_cell_side_angstrom": 10.786, "positions_angstrom": {"Hf": [[3.783, 5.346, 5.694], [9.261, 2.295, 2.426], [6.589, 4.606, 2.818], [8.435, 4.381, 7.49], [1.543, 0.417, 6.297], [1.13, 7.281, 5.238], [4.061, 1.694, 4.834], [2.777, 8.105, 0.048], [3.937, 8.909, 5.8], [9.691, 10.201, 4.154], [6.627, 9.991, 4.206], [3.47, 5.065, 10.047], [6.942, 2.731, 10.703], [1.938, 1.13, 2.401]], "O": [[1.954, 3.637, 9.916], [9.441, 6.37, 1.636], [2.51, 6.241, 0.753], [1.131, 8.518, 1.123], [6.329, 5.416, 8.245], [1.858, 0.5, 8.356], [8.136, 10.742, 5.508], [9.847, 1.603, 4.274], [6.781, 3.399, 6.421], [8.462, 1.534, 0.64], [10.401, 10.446, 6.156], [10.47, 3.775, 3.022], [10.663, 8.397, 4.09], [1.981, 9.257, 5.462], [3.922, 9.765, 0.443], [10.381, 4.409, 0.04], [1.841, 5.965, 8.869], [7.579, 5.877, 3.838], [9.116, 3.806, 5.648], [8.876, 1.73, 7.105], [4.19, 3.315, 5.868], [5.048, 9.824, 8.507], [5.949, 1.141, 4.618], [10.578, 5.883, 4.605], [0.846, 10.749, 10.736], [4.817, 4.896, 3.808], [4.48, 1.765, 8.311], [6.136, 0.834, 10.51], [5.761, 2.851, 1.681], [2.165, 8.555, 8.979], [5.896, 10.115, 2.195], [8.181, 0.243, 2.871], [5.341, 6.671, 6.078], [2.96, 7.24, 6.754], [3.531, 2.436, 3.002], [8.066, 6.188, 6.607], [7.704, 3.001, 3.467], [4.013, 7.951, 1.903], [5.802, 5.91, 1.401], [4.746, 9.057, 4.004], [7.46, 3.189, 8.899], [1.038, 2.43, 6.546], [1.761, 4.907, 5.928], [0.684, 2.331, 1.257], [3.678, 4.645, 7.891], [6.655, 7.852, 8.147], [9.365, 9.492, 0.809], [10.371, 4.522, 7.91], [1.886, 1.335, 4.426], [6.837, 8.645, 0.08], [5.151, 3.807, 10.033], [8.089, 4.088, 1.194], [2.867, 6.581, 4.206], [0.475, 7.452, 7.101], [8.159, 8.701, 3.864], [3.197, 10.485, 2.734], [3.557, 4.245, 1.262], [0.075, 2.15, 9.475], [3.433, 1.623, 0.655], [4.394, 6.895, 9.92], [3.635, 0.174, 6.106], [0.219, 10.68, 2.462], [10.051, 10.637, 8.584], [8.22, 5.87, 10.105], [5.976, 9.387, 6.159], [7.762, 10.221, 7.959]], "Si": [[1.802, 7.325, 8.005], [9.099, 0.135, 7.235], [6.591, 6.557, 7.115], [4.357, 9.521, 2.16], [0.579, 3.153, 10.661], [0.503, 0.58, 9.266], [6.402, 9.427, 7.741], [0.128, 9.752, 1.051], [4.164, 2.783, 1.527], [9.098, 5.263, 0.527]], "Zr": [[4.296, 0.452, 9.738], [5.376, 3.45, 7.917], [6.41, 6.867, 10.3], [7.877, 2.083, 5.324], [3.778, 6.042, 2.382], [9.196, 6.901, 3.526], [1.415, 3.97, 7.83], [0.112, 3.756, 4.913], [7.554, 10.389, 0.895]]}}, "run_times": ["melt and quench on the learned potential PET-MAD-S 1.6 (with VASP's single points, to correct its pressure), 6 runs (99 to 102 atoms): 5,897 to 6,237 s each on 4 vCPUs (AMD EPYC).", "r²SCAN+rVV10 relaxation in VASP, 6 runs (99 to 102 atoms): 212 to 452 s each on 16 vCPUs (AMD EPYC, Intel Xeon).", "r²SCAN response to a field in VASP, 4 runs (99 to 102 atoms): 641 to 1,849 s each on 16 vCPUs (AMD EPYC, Intel Xeon).", "r²SCAN+rVV10 force constants in VASP, 4 runs (99 to 102 atoms): 516 to 1,447 s each on 16 vCPUs (AMD EPYC, Intel Xeon).", "r²SCAN+rVV10 elastic constants in VASP, with no result: 1,196 s on 16 vCPUs (AMD EPYC).", "HSE06 levels in VASP, 4 runs (99 to 102 atoms): 124 to 268 s each on 16 vCPUs (AMD EPYC, Intel Xeon).", "r²SCAN optical spectrum in VASP, 4 runs (99 to 102 atoms): 461 to 676 s each on 16 vCPUs (AMD EPYC, Intel Xeon).", "r²SCAN+rVV10 elastic constants in VASP, 5 runs (99 to 102 atoms): 874 to 1,342 s each on 16 vCPUs (AMD EPYC, Intel Xeon)."]}